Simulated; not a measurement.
{"formula": "TlInTe2", "space_group": "I4/mcm", "property": "the gap and the moments in a hybrid functional", "method": {"name": "a hybrid functional, starting from the crystal as relaxed in r²SCAN+rVV10", "program": "dft", "settings": {"hybrid": "r2SCANh"}, "run_in": "r²SCANh", "as_run": ["The DFT code calculated the crystal as relaxed in r²SCAN+rVV10, with no atom moved, in r²SCANh, which has 10% exact exchange at every range, with the rest of exchange and correlation from r²SCAN."], "in_general": "Bands and any moments are made self-consistent in the hybrid from the ground state's magnetic order, with atoms held and without spin–orbit coupling. The less a crystal screens, the more exact exchange it needs. In our tests against 125 nonmagnetic solids' measured gaps, HSE06 was mostly nearer where PBE0 gave under 5 eV, which averaged 0.5 too wide. PBE0 was nearer above. Beyond 6.5 eV both fell short. The DFT code gives the levels and the moments, and our own scripts find the band edges among them.", "caveats": ["Spin–orbit coupling, which is left out, may narrow this gap. In our tests on 202 insulators with thallium, pooled over methods from PBE and r²SCAN to hybrids and G₀W₀, it took 0.15 eV off the gap in the median, and up to 1.0."]}, "notes": ["The DFT code calculated the crystal as relaxed in r²SCAN+rVV10, with no atom moved, in r²SCANh, which has 10% exact exchange at every range, with the rest of exchange and correlation from r²SCAN."], "structure": {"cell": {"a": 8.525, "c": 7.22}, "sites": [["Tl", "4a", 0, 0, 0.25], ["In", "4b", 0, 0.5, 0.25], ["Te", "8h", 0.1803, 0.6803, 0]], "relaxed_in": "r²SCAN+rVV10", "starting_structure": "a measured one from the Crystallography Open Database"}, "values": {"band_gap_by_r²SCANh_in_eV": 1.12}, "notes_on_the_results": {"notes": ["Band gap (r²SCANh): 1.12 eV, indirect, from the zone-boundary point k = (1, 0, 0) to a point near k = (0.5, 0.5, 0.26). The least direct gap is 1.33 eV, at a point near k = (1, 0, 0.11). Spin–orbit coupling, which is left out, may narrow this gap. In our tests on 202 insulators with thallium, pooled over methods from PBE and r²SCAN to hybrids and G₀W₀, it took 0.15 eV off the gap in the median, and up to 1.0. r²SCAN+rVV10's own gap is 0.71 eV, and its least direct gap is 0.93 eV. Here k is in the reciprocal axes of the conventional cell."]}, "run_times": {"this_calculation": ["r²SCANh single point (8 atoms, 4×4×4 k-mesh): 17 s on 16 vCPUs (AMD EPYC).", "r²SCANh single point with band energies (8 atoms, 4×4×4 k-mesh, bands at 4 k-points): 62 s on 16 vCPUs (Intel Xeon).", "Together these used 21 vCPU-minutes."]}}